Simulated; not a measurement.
{"formula": "Li(NH3)Cl", "space_group": "Cmc2_1", "property": "spin–orbit splittings at the band edges", "method": {"name": "r²SCAN with spin–orbit coupling", "program": "dft", "known_error": "In our tests on 11 semiconductors with no atom heavier than tellurium, r²SCAN's split-off energies were typically 5% under the measured ones (in Carrier and Wei, arXiv:cond-mat/0403409), while its gaps are usually too narrow, and its spin splittings have had only one test against measurement (Sakano et al., arXiv:1205.3005)."}, "notes": ["The bands, and so the gap, were made self-consistent with spin–orbit coupling, with no atom moved.", "The remaining notes are on the crystal's structure and ground state.", "The gap in r²SCAN+rVV10 is typically 20 to 30% too narrow, by our tests."], "structure": {"cell": {"a": 3.84, "b": 12.985, "c": 5.496}, "sites": [["Li", "4a", 0, 0.1823, 0], ["N", "4a", 0, 0.07, 0.2539], ["H", "4a", 0, 0.1047, 0.4199], ["H", "8b", 0.2086, 0.0217, 0.2531], ["Cl", "4a", 0, 0.3353, 0.2437]], "relaxed_in": "r²SCAN+rVV10", "starting_structure": "a guess, made by putting other elements into another crystal's structure, and relaxing or resizing it with learned potentials"}, "values": {"r²SCAN_gap_without_the_coupling_eV": 5.68, "r²SCAN_gap_with_the_coupling_eV": 5.67, "valence_top_at": "Γ", "conduction_bottom_at": "Γ", "valence_spin_splitting_meV": 2, "valence_spin_splitting_coefficient_α_eV_Å": "under 0.05", "conduction_spin_splitting_meV": 0, "conduction_spin_splitting_coefficient_α_eV_Å": "under 0.05"}, "ground_state": {"method": "r²SCAN+rVV10", "program": "dft", "energy_above_hull_meV_per_atom": 0, "magnetic_order": "none"}, "notes_on_the_results": {"notes": ["Without the coupling, the valence edge at Γ has three levels within 281 meV. With it, the second pair of levels there lies 184 meV lower than the first, and the third 298 meV lower. The closest fit to one threefold level has a split-off energy of 89 meV. That doesn't count as a value, since unrelated levels can fit an energy so far under their spread by chance.", "Without the coupling, the conduction edge isn't a threefold level that lies clear of the other bands, so it gets no split-off energy.", "Spins at the valence edge: the band's two branches lie 1.8 meV apart. The edge lies 0.023 Å⁻¹ from Γ, where time reversal makes them meet, and under 1 meV higher than the band there. Near Γ they have no splitting that is linear in k, or one with a coefficient under 0.05 eV Å. The fit gives about 0.041, which is too small to be resolved here.", "Spins at the conduction edge: the band's two branches lie within 1 meV of each other. Near Γ they have no splitting that is linear in k, or one with a coefficient under 0.05 eV Å."]}, "run_times": {"this_property": ["r²SCAN single point, 2 runs (12 atoms): 3 s (72 k-points) and 7 s (320 k-points) on 4 vCPUs (AMD EPYC).", "r²SCAN single point with band energies, 2 runs (12 atoms, 72 k-points): 4 s (bands at 4 k-points) and 8 s (bands at 83 k-points) on 4 vCPUs (AMD EPYC).", "r²SCAN+SOC single point with band energies (12 atoms, 72 k-points, with a search for the band edges over many further k-points): 11 s on 16 vCPUs (AMD EPYC).", "Together these used 4.4 vCPU-minutes."]}}